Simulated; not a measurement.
{"material": "amorphous SiO₂/largely crystalline HfO₂ with an oxide layer of 75% Zr and 25% Al", "family": "dipole layers between amorphous silica and largely crystalline hafnia", "design": {"dopant": "Zr", "codopant": "Al", "share": 25}, "added_cations_1e14_per_cm2": {"Al": 1.81, "Zr": 5.44}, "method": "Learned potentials made this structure. NEP89 quenched the two films, and PET-MAD relaxed them, and then, with every mass set to 25 u, melted the middle of the stack at 5000 K, held it at 3200 K for 4.5 ps, cooled it to 1400 K in 9 ps and then to 100 K, and relaxed it. r²SCAN at 500 eV (PAW, Γ point, dipole correction) then relaxed it for up to 12 steps, towards 0.12 eV/Å. Atoms tagged 0 stayed where the potentials put them, and those tagged 2 moved as one body. The undoped stacks' and crystalline oxides' values were calculated beforehand in the DFT code, with the same PAW files. A threshold shift is the vacuum step of a blank, which is the same stack with a layer of HfO₂, less this stack's.", "check_against_measurements": "This method missed its check: for six elements, differences between mean shifts were 0.32 V off, where 0.25 was allowed and predicting no change gives 0.44. That supports a large change's direction, and not its size. The other quantities are unchecked. Measured with Al alone, in other stacks: +40 mV for each 10¹⁴/cm² (Suarez-Segovia et al., IEEE Electron Device Letters), and +0.12 V for 0.56 nm of its oxide (Zheng et al., IEEE Transactions on Electron Devices, 2022). No measured shift was compared for Zr.", "limits": "There is no silicon channel, gate metal or fixed charge, and the layer was put at the interface by hand. The potentials have no explicit long-range electrostatics. PET-MAD's energies favour large dipoles more than r²SCAN's do, so it probably exaggerates differences between layers. The slab's free faces can set its gap. The melt's height is fixed by an assumed volume for each oxide, which the added thickness mostly repeats.", "note": "This is one small glass. Its step scatters from glass to glass by 0.6 to 1.2 V, depending on the layer, so only the mean of many is a prediction. A state's shares are as the DFT code divides it among the atoms, and another division would give other shares.", "zero_of_the_shifts": "The blank only adds HfO₂ to HfO₂, which should shift nothing, yet its vacuum step lies 0.26 ± 0.05 V from that of the stack with no layer, for an unknown cause. So the zero of these shifts is unsure by about that much, and those from the blank were mostly more negative than the measured ones. This layer's mean shift is negative from the blank and positive from the stack with no layer, so the calculation doesn't show which way it moves a threshold.", "threshold_shift_of_all_cells_V": {"mean": -0.049, "standard_error": 0.066, "cells": 128, "mean_from_the_stack_with_no_layer": 0.216}, "r2SCAN": {"vacuum_step_hafnia_less_silica_eV": -2.309, "slab_gap_eV": 3.693, "highest_filled_state_shares": {"O": 0.95, "Si": 0.02, "Hf": 0.01, "Zr": 0.01, "Al": 0.01}, "lowest_empty_state_shares": {"O": 0.37, "Si": 0.0, "Hf": 0.16, "Zr": 0.47, "Al": 0.01}, "threshold_shift_V": 1.542, "largest_force_left_eV_per_angstrom": 0.038, "dopants": {"Al": {"effective_coordination_number": 4.43, "oxygen_bond_angstrom": 1.824, "share_of_its_oxygens_on_Si": 0.22, "share_of_its_oxygens_on_Hf": 0.67}, "Zr": {"effective_coordination_number": 5.56, "oxygen_bond_angstrom": 2.099, "share_of_its_oxygens_on_Si": 0.24, "share_of_its_oxygens_on_Hf": 0.72}}, "Si_O_Si_bridges": 41, "oxygens_on_one_Si": 13, "O_O_bonds": 0}, "structure_from_the_learned_potentials": {"cell_angstrom": [10.5, 10.5, 29.0], "elements": "O Si Si O O Si Si O O Si O O O O O O Si Si O O O O O Si O O O O O Si O O Si Si Si O O O O O Si O Si O O Si O Si O O O O O O Si Si Si O Si O Si O O O O O Si Si Si O O O O O Hf O O O O O Hf O Hf O Hf O O O O Hf O O O O O Hf O Hf Hf O Hf O O Hf Hf O O O O Hf O O Hf O O Hf Hf O Hf Hf O Hf Hf O O O Hf O O O O Hf O Hf O O Hf Hf O O O O O O Zr O O Al Zr O Zr O O O O Zr Al O O O O Zr Zr O O O O", "tags": "10001001011011011111001100001111101001110010110010011001110010110010011122221221212122121122222112222121121211221221121211111121211221122211111111111111111111111111111", "positions_angstrom": [[0.754, 2.905, 10.74], [0.858, 0.258, 6.675], [0.683, 7.931, 6.327], [0.767, 7.976, 7.958], [3.845, 0.08, 13.978], [5.648, 7.048, 6.582], [1.409, 3.101, 6.74], [5.023, 5.119, 13.196], [6.904, 7.275, 5.53], [3.472, 2.487, 11.823], [10.412, 0.994, 12.472], [8.52, 2.298, 8.203], [6.464, 0.318, 14.212], [5.538, 10.26, 11.846], [2.857, 6.079, 8.047], [4.887, 2.096, 12.581], [1.064, 6.194, 14.785], [5.184, 0.571, 13.222], [8.776, 7.718, 10.962], [2.045, 8.179, 9.796], [10.346, 3.455, 6.482], [1.143, 9.414, 5.793], [2.835, 3.726, 12.687], [9.334, 9.131, 11.445], [4.306, 6.373, 5.926], [8.108, 4.556, 6.981], [7.948, 8.412, 7.614], [8.141, 2.042, 5.73], [8.139, 10.232, 11.384], [7.682, 2.584, 9.59], [9.973, 3.255, 13.107], [3.252, 6.579, 11.114], [5.82, 6.525, 12.918], [8.178, 8.204, 5.994], [6.68, 10.478, 10.747], [1.36, 10.481, 8.198], [1.685, 6.778, 5.8], [3.347, 3.132, 10.311], [6.377, 9.368, 9.604], [1.66, 1.878, 14.553], [8.206, 0.493, 6.283], [6.148, 6.028, 7.73], [10.096, 2.404, 11.703], [6.993, 0.261, 7.378], [3.56, 4.044, 15.184], [3.132, 7.387, 12.536], [1.627, 2.932, 8.327], [8.802, 3.104, 6.806], [10.373, 9.57, 10.223], [5.395, 8.51, 7.311], [6.852, 3.969, 9.232], [8.727, 2.574, 10.837], [4.64, 7.631, 13.093], [9.749, 0.4, 6.798], [2.838, 5.842, 6.453], [1.852, 3.59, 9.798], [7.941, 6.377, 10.902], [8.361, 5.19, 11.895], [6.639, 9.308, 8.047], [1.596, 1.596, 6.107], [3.571, 4.678, 13.735], [2.412, 4.269, 6.168], [6.402, 6.671, 11.41], [6.627, 1.425, 9.998], [9.667, 7.594, 5.804], [8.064, 9.692, 5.288], [2.419, 6.571, 9.634], [0.899, 9.18, 9.048], [7.376, 5.182, 8.298], [8.229, 6.038, 9.335], [0.245, 10.28, 14.834], [1.544, 5.199, 9.895], [4.693, 6.746, 21.9], [4.363, 8.496, 23.711], [3.215, 10.246, 23.285], [7.172, 4.996, 23.665], [8.641, 5.02, 19.792], [9.616, 8.499, 23.708], [7.215, 10.25, 21.705], [0.725, 7.651, 15.367], [0.551, 1.497, 22.179], [0.605, 10.275, 18.033], [5.808, 4.996, 22.186], [5.996, 1.638, 16.495], [3.218, 3.246, 23.283], [1.92, 5.002, 23.661], [2.589, 1.143, 11.824], [7.221, 6.74, 21.703], [0.83, 5.034, 20.044], [6.933, 10.299, 16.067], [4.691, 3.246, 21.892], [4.689, 10.249, 21.9], [9.942, 6.75, 21.895], [1.918, 1.497, 23.651], [9.616, 5.002, 23.712], [2.191, 10.286, 19.548], [5.876, 8.543, 16.354], [8.471, 6.747, 23.288], [5.806, 1.499, 22.19], [9.614, 1.492, 23.707], [8.469, 3.248, 23.293], [10.493, 2.461, 16.209], [1.965, 3.25, 21.699], [2.214, 3.134, 19.587], [1.991, 3.153, 16.084], [7.221, 3.247, 21.707], [3.376, 1.46, 19.863], [9.941, 3.251, 21.903], [3.703, 10.233, 17.987], [7.264, 6.882, 16.12], [9.935, 10.247, 21.89], [7.174, 8.496, 23.657], [9.972, 1.556, 17.999], [1.965, 10.244, 21.698], [1.97, 6.746, 21.698], [7.478, 3.178, 19.661], [5.008, 5.198, 18.278], [4.36, 1.501, 23.711], [7.15, 3.415, 16.366], [3.218, 6.746, 23.286], [6.359, 10.24, 18.242], [4.907, 8.564, 18.326], [2.32, 6.705, 19.562], [8.699, 0.711, 16.562], [0.8, 1.492, 19.964], [5.935, 5.03, 16.418], [0.556, 5.001, 22.184], [3.362, 4.857, 19.535], [1.922, 8.499, 23.655], [8.599, 3.368, 17.876], [8.509, 8.871, 19.472], [8.469, 10.246, 23.287], [7.172, 1.501, 23.666], [7.549, 6.886, 19.663], [6.037, 8.42, 20.073], [4.362, 4.992, 23.706], [0.555, 8.5, 22.18], [5.804, 8.498, 22.187], [6.314, 6.827, 18.097], [8.506, 1.317, 19.449], [6.11, 5.163, 20.031], [6.113, 1.457, 20.086], [8.485, 8.542, 15.673], [3.283, 8.525, 19.773], [4.89, 1.414, 18.309], [9.812, 8.836, 12.931], [2.179, 8.623, 12.75], [7.37, 10.371, 19.797], [10.082, 5.074, 18.355], [1.2, 5.035, 15.91], [8.754, 4.776, 13.777], [10.391, 5.861, 13.753], [8.047, 2.902, 14.673], [0.759, 8.518, 20.015], [6.995, 6.55, 14.063], [1.935, 0.106, 13.365], [9.984, 8.708, 14.645], [8.83, 6.821, 17.94], [2.571, 6.141, 13.774], [5.973, 3.309, 18.339], [0.785, 3.344, 18.163], [9.89, 1.586, 14.562], [10.159, 8.464, 18.329], [0.851, 6.763, 18.166], [8.441, 5.216, 15.838], [3.774, 6.822, 18.01], [3.277, 2.761, 17.671]]}, "structure_after_r2SCAN": {"cell_angstrom": [10.5, 10.5, 29.0], "elements": "O Si Si O O Si Si O O Si O O O O O O Si Si O O O O O Si O O O O O Si O O Si Si Si O O O O O Si O Si O O Si O Si O O O O O O Si Si Si O Si O Si O O O O O Si Si Si O O O O O Hf O O O O O Hf O Hf O Hf O O O O Hf O O O O O Hf O Hf Hf O Hf O O Hf Hf O O O O Hf O O Hf O O Hf Hf O Hf Hf O Hf Hf O O O Hf O O O O Hf O Hf O O Hf Hf O O O O O O Zr O O Al Zr O Zr O O O O Zr Al O O O O Zr Zr O O O O", "tags": "10001001011011011111001100001111101001110010110010011001110010110010011122221221212122121122222112222121121211221221121211111121211221122211111111111111111111111111111", "positions_angstrom": [[0.818, 2.996, 10.686], [0.858, 0.258, 6.675], [0.683, 7.931, 6.327], [0.767, 7.976, 7.958], [3.986, 0.372, 13.974], [5.648, 7.048, 6.582], [1.409, 3.101, 6.74], [5.173, 5.397, 13.082], [6.904, 7.275, 5.53], [3.581, 2.723, 11.731], [10.464, 1.172, 12.442], [8.52, 2.298, 8.203], [6.629, 0.679, 14.044], [5.531, 10.41, 11.815], [2.857, 6.079, 8.047], [5.007, 2.344, 12.462], [1.201, 6.506, 14.58], [5.282, 0.838, 13.13], [8.954, 7.746, 10.9], [2.033, 8.214, 9.802], [10.346, 3.455, 6.482], [1.143, 9.414, 5.793], [2.976, 3.993, 12.577], [9.374, 9.211, 11.379], [4.306, 6.373, 5.926], [8.108, 4.556, 6.981], [7.948, 8.412, 7.614], [8.141, 2.042, 5.73], [8.128, 10.24, 11.344], [7.707, 2.614, 9.584], [10.119, 3.485, 13.002], [3.356, 6.699, 11.028], [5.929, 6.811, 12.754], [8.178, 8.204, 5.994], [6.68, 10.521, 10.71], [1.36, 10.481, 8.198], [1.685, 6.778, 5.8], [3.417, 3.316, 10.21], [6.359, 9.388, 9.602], [1.796, 2.154, 14.453], [8.206, 0.493, 6.283], [6.148, 6.028, 7.73], [10.152, 2.553, 11.641], [6.993, 0.261, 7.378], [3.678, 4.394, 15.058], [3.236, 7.638, 12.37], [1.627, 2.932, 8.327], [8.802, 3.104, 6.806], [10.387, 9.684, 10.18], [5.395, 8.51, 7.311], [6.852, 3.969, 9.232], [8.759, 2.663, 10.822], [4.744, 7.906, 12.906], [9.749, 0.4, 6.798], [2.838, 5.842, 6.453], [1.889, 3.69, 9.736], [8.016, 6.482, 10.789], [8.356, 5.281, 11.798], [6.639, 9.308, 8.047], [1.596, 1.596, 6.107], [3.709, 4.978, 13.591], [2.412, 4.269, 6.168], [6.492, 6.878, 11.239], [6.656, 1.463, 9.979], [9.667, 7.594, 5.804], [8.064, 9.692, 5.288], [2.444, 6.622, 9.602], [0.899, 9.18, 9.048], [7.376, 5.182, 8.298], [8.29, 6.066, 9.254], [0.407, 10.548, 14.748], [1.538, 5.286, 9.898], [4.849, 7.229, 21.644], [4.519, 8.979, 23.455], [3.371, 10.729, 23.029], [7.328, 5.479, 23.409], [8.782, 5.475, 19.527], [9.772, 8.982, 23.452], [7.371, 10.733, 21.45], [0.87, 7.948, 15.189], [0.707, 1.979, 21.923], [0.774, 10.74, 17.804], [5.964, 5.478, 21.931], [6.147, 2.059, 16.295], [3.374, 3.729, 23.027], [2.076, 5.485, 23.405], [2.698, 1.382, 11.785], [7.377, 7.223, 21.448], [0.972, 5.52, 19.787], [7.085, 10.708, 15.9], [4.847, 3.729, 21.636], [4.845, 10.732, 21.645], [10.098, 7.233, 21.639], [2.074, 1.979, 23.395], [9.772, 5.485, 23.456], [2.34, 10.74, 19.296], [6.009, 8.97, 16.134], [8.627, 7.23, 23.032], [5.962, 1.982, 21.934], [9.77, 1.975, 23.451], [8.625, 3.73, 23.037], [10.596, 2.874, 16.028], [2.121, 3.733, 21.443], [2.369, 3.598, 19.351], [2.101, 3.494, 15.905], [7.377, 3.73, 21.451], [3.516, 1.914, 19.656], [10.097, 3.733, 21.647], [3.846, 10.694, 17.753], [7.368, 7.287, 15.894], [10.091, 10.73, 21.634], [7.33, 8.979, 23.401], [10.116, 2.006, 17.83], [2.121, 10.726, 21.442], [2.126, 7.229, 21.443], [7.612, 3.657, 19.413], [5.128, 5.66, 18.037], [4.516, 1.984, 23.455], [7.252, 3.849, 16.164], [3.374, 7.228, 23.03], [6.494, 10.687, 18.024], [5.041, 9.018, 18.088], [2.44, 7.183, 19.304], [8.876, 1.066, 16.39], [0.936, 1.964, 19.727], [6.044, 5.484, 16.175], [0.712, 5.484, 21.928], [3.496, 5.324, 19.285], [2.078, 8.981, 23.399], [8.732, 3.781, 17.652], [8.654, 9.344, 19.2], [8.625, 10.729, 23.031], [7.328, 1.984, 23.41], [7.699, 7.342, 19.409], [6.192, 8.89, 19.826], [4.518, 5.475, 23.45], [0.711, 8.983, 21.924], [5.96, 8.981, 21.931], [6.446, 7.269, 17.865], [8.636, 1.775, 19.247], [6.249, 5.626, 19.789], [6.249, 1.93, 19.84], [8.649, 8.924, 15.572], [3.432, 8.993, 19.539], [5.024, 1.869, 18.088], [9.886, 9.012, 12.857], [2.3, 8.884, 12.617], [7.519, 10.827, 19.556], [10.227, 5.532, 18.074], [1.285, 5.375, 15.734], [8.942, 5.038, 13.634], [10.561, 6.154, 13.519], [8.167, 3.238, 14.536], [0.906, 8.981, 19.753], [7.112, 6.955, 13.872], [2.086, 0.346, 13.325], [10.121, 9.008, 14.535], [8.982, 7.266, 17.72], [2.706, 6.427, 13.627], [6.1, 3.78, 18.1], [0.929, 3.789, 17.948], [10.014, 1.85, 14.464], [10.289, 8.93, 18.039], [0.987, 7.237, 17.902], [8.573, 5.61, 15.661], [3.903, 7.292, 17.776], [3.411, 3.176, 17.475]]}, "run_times": ["melt and quench of 2 cells with the learned potential PET-MAD, 64 runs (167 atoms): 2,811 to 7,148 s each on 4 vCPUs (AMD EPYC, Intel Xeon).", "r²SCAN relaxation, 128 runs (167 atoms): 130 to 963 s each on 16 vCPUs (AMD EPYC, Intel Xeon).", "HSE06 single point, 4 runs (167 atoms): 444 to 1,041 s each on 16 vCPUs (AMD EPYC, Intel Xeon)."]}